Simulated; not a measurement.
{"formula": "GdIr4B4", "space_group": "P4_2/n", "property": "orbital make-up of the electronic states", "method": {"name": "r²SCAN, with Löwdin's projections of the states", "program": "our DFT code", "known_error": "In our tests on 61 crystals, our DFT code and VASP agreed within 0.05 eV on a centre and 1 point on a share nine times in ten, but another choice of orbitals often changes a share by 10 to 60% of itself, and typically moves a centre by 0.1 eV, or by 0.3 for an early metal's d and 0.7 for a metal's p."}, "notes": ["Our DFT code projects the states on free atoms' orbitals, made orthogonal by Löwdin's method, and our own script averages over energy, so counts and shares are approximate.", "A shell's centre is the mean energy of the middle 80% of its filled states, over all its element's atoms, and its marks are the means around their 10% and 90% points. Its count includes its share of the bonds, so a formally empty shell has one too.", "r²SCAN puts Gd's filled 4f states about 3 eV too high, and its empty ones too low.", "Energies are from the Fermi level, and states are counted down to −12 eV, or −17 for Gd 5d and B 2p. A shell may have gaps between its marks, so its centre is a mean and needn't be a level. Weight in a distant band can pull a mark far out, and the centre too.", "Densities of states are of both spins, and are converged to about 5%, except beside narrow peaks and in dips. Those at the Fermi level are averaged over about 0.1 eV, so beside a steep edge they take in its tail.", "The rest of the states lies in shells that aren't named, such as most elements' outer s, or in no orbital, as between the atoms. Most metals' empty p shells aren't projected on, so their neighbours' counts and shares take in part of that weight.", "The d shell of Gd is wide enough to take in part of the neighbours' states, so its weight in the filled states and at the Fermi level can be too high.", "These states are calculated without spin–orbit coupling, which would split Gd 4f and Ir 5d.", "The remaining notes are on the crystal's structure and ground state.", "r²SCAN can choose the wrong magnetic order in a metal."], "caution": "The crystal's structure or ground state is in some doubt; see the notes after the results.", "values": {"filled_shells": {"Gd 5d": {"electrons_per_atom": 1.9, "centre_eV": -3.53, "lower_mark_eV": -9.0, "upper_mark_eV": -0.6}, "Gd 4f": {"electrons_per_atom": 7.1, "centre_eV": -5.54, "lower_mark_eV": -5.6, "upper_mark_eV": -5.4}, "Ir 5d": {"electrons_per_atom": 7.8, "centre_eV": -4.1, "lower_mark_eV": -7.4, "upper_mark_eV": -1.3}, "B 2p": {"electrons_per_atom": 2.5, "centre_eV": -5.42, "lower_mark_eV": -8.9, "upper_mark_eV": -2.0}}, "states_at_the_fermi_level_per_eV_per_atom": 0.23, "mean_states_per_eV_per_atom_in_ranges_from_the_fermi_level": {"−1.5 to 0 eV": 0.39, "−0.3 to 0 eV": 0.3, "0 to 0.3 eV": 0.22, "0 to 1.5 eV": 0.47}, "shares_at_the_fermi_level_percent": {"Ir 5d": 62, "B 2p": 16, "Gd 5d": 12, "Gd 4f": 1, "the rest": 9}, "states_at_the_fermi_level_per_eV_per_atom_of_its_element": {"Gd 5d": 0.24, "Gd 4f": 0.028, "Ir 5d": 0.32, "B 2p": 0.083}}, "structure": {"origin_choice": 2, "cell": {"a": 7.621, "c": 3.961}, "sites": [["Gd", "2a", 0.25, 0.25, 0.25], ["Ir", "8g", 0.0898, 0.6407, 0.1391], ["B", "8g", 0.0276, 0.9073, 0.1406]], "relaxed_in": "r²SCAN", "starting_structure": "a calculated one from the Materials Project"}, "ground_state": {"method": "r²SCAN", "program": "our DFT code", "energy_above_hull_meV_per_atom": 0, "magnetic_order": "antiferromagnetic", "kind_of_order_is_decided_in_this_method": false}, "notes_on_the_results": {"notes": ["Within 1.5 eV of the Fermi level the density of states, per eV and atom and averaged over about 0.1 eV, is highest (2.63) at the upper end of that range. Within 1.5 eV of the Fermi level it is lowest (0.16) at −0.90 eV.", "The remaining notes are on the crystal's structure and ground state.", "The magnetic order is undecided, since the lowest states are too close to rank with confidence."]}, "run_times": {"this_property": ["Our DFT code, r²SCAN single point with density of states (36 atoms, 6×6×6 k-mesh, 11×11×11 k-mesh for the density of states, spin-polarised): 4.8 min on 16 vCPUs (AMD EPYC)."]}}